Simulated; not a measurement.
{"step": "CH3N(CH3)CH2CHN(CH2)CH3* → CH3N(CH3)CH2CHN(CH)CH3* + H*", "face": "CoAl(110)", "about": "Part of a network of reactions for the thermal atomic layer deposition of CoAl on itself. The slab was cut from the crystal at rev-vdW-DF2's lattice (a = 2.839 Å), and is 6.2 Å thick, with its lowest 50% of atoms held and Al and Co outermost. It's the face that NiAl and RhAl have lowest in rev-vdW-DF2, and its surface energy is 5% above that of CoAl's own lowest, (210), at the middle of the film's range of chemical potentials. In rev-vdW-DF2's tests of this slab with Cl, CO and an adatom, a finer k-mesh than the energies' moved an energy of adsorption by up to 0.02 eV (0.8%), a wider cell (where the site was the same) by 0.006 eV (0.3%), and more held layers by 0.04 eV (1.9%), where the percentages are of those energies' mean size. The clean slab has no moment in rev-vdW-DF2, but r²SCAN+rVV10 has a magnetic state that is 41 meV an atom lower, which isn't used.", "method": "Plane-wave PAW DFT in our DFT code. rev-vdW-DF2 made the structures and vibrations, from starts that learned potentials proposed, and r²SCAN+rVV10, optB88-vdW and RPBE are single points on those structures. optB88-vdW is close kin to rev-vdW-DF2, so their agreement shows little, and RPBE has no dispersion, so it binds large fragments too weakly. A star marks what is adsorbed. Each fragment is alone in its cell on a clean face, where a film that grows is crowded and rough. Energies are electronic, with no zero-point energy unless they say so. The slab is Al32Co32, with its lowest 32 atoms held, in a cell of 0.91 nm² by 25 Å, with a dipole correction. Its k-mesh is 2×2 shifted for structures and 3×3 shifted for energies, which are extrapolated from a Gaussian smearing of 0.2 eV. Each energy had a search for lower electronic states. rev-vdW-DF2's also tested for a magnet, and the other methods have spin only where it found one. Wavenumbers are with the slab held still, so by the reduced mass the stretch of a bond to one of its atoms is too low, by up to about half where that atom is much the lighter. Reactants and products are each at their lowest found, and apart, from runs that aren't among those timed here. Atoms count as bonded within 1.22 times the sum of their covalent radii plus 0.1 Å, and hollows of different stacking aren't told apart.", "search": "The learned potential PET-MAD began 18 scans and 40 guesses with the bonds half made, and refined the lowest, which it also tried at 24 other places. Another learned potential climbed from 32 copies of the lowest tops. DFT tried 4 of the lowest paths, and a lower one may exist. Moves between sites and conformers are taken to be faster than the step. One calculator jumped between all these structures, which is the likely cause of any warning on its trajectory's energy.", "known_errors": ["Against 15 barriers of small molecules on Ru, Rh, Ir and NiAl, derived from measurements (three are those of functionals that match molecular beams, one of them RPBE), the mean absolute error was 0.41 eV (46% of the mean size) in rev-vdW-DF2, 0.50 (55%) in r²SCAN+rVV10, 0.35 (39%) in optB88-vdW and 0.16 (18%) in RPBE. On average rev-vdW-DF2 put the 7 from the gas 0.56 eV (77%) too low, the 5 splittings on the surface 0.29 eV (31%) too low and the 3 recombinations 0.28 eV (22%) too high. In rev-vdW-DF2, 29 differences between them of over 0.2 eV (0.87 on average) were 58% off, and 86% had the right sign. So rev-vdW-DF2 missed our pass mark (0.2 eV and 25%, with differences under 50% off and 85% right in sign). RPBE met it. Trends between faces are barely tested. No measured case had a halogen, a precursor or a large ligand, or was on Mo or a silicide.", "A random 162 steps were searched again on PET-MAD alone, about three times as hard and from another seed. In rev-vdW-DF2 its top was over 0.1 eV lower (about 14% of a typical barrier) in 24, and that much higher in 11. Only 10 of the lower ones were converged saddles that lead to the products, and those were at most 0.5 eV lower.", "As a test of the program alone, VASP made r²SCAN+rVV10 single points on the same structures for 1099 steps of smaller fragments without spin. Its barriers differed from our DFT code's by a mean 0.004 eV (0.6% of their mean size), and by at most 0.03."], "outcome": "The top is a saddle that was converged on DFT's forces, with a negative curvature along its mode. DFT relaxations from its two sides gave the structures before and after it. Those could stop at 0.05 eV/Å, so either may be a shelf and no true minimum.", "top_above_the_reactants_eV": {"rev-vdW-DF2": 0.51, "r²SCAN+rVV10": 0.39, "optB88-vdW": 0.61, "RPBE": 0.44, "range": "0.22 eV, 45% of their mean size (0.22 eV without RPBE)"}, "reaction_energy_eV": {"rev-vdW-DF2": -0.43, "r²SCAN+rVV10": -0.57, "optB88-vdW": -0.35, "RPBE": -0.5, "range": "0.22 eV, 48% of their mean size (0.22 eV without RPBE)", "signs": "agree"}, "rates": {"about": "By transition-state theory, at kT/h over the highest in free energy of the top and the two sides, with no tunnelling, diffusion or count of equivalent paths. Where two fragments meet, a constant is per site, and is to be multiplied by both coverages. The adsorbate's atoms vibrate harmonically on a rigid slab, with imaginary modes and those under 50 cm⁻¹ raised to that, which understates the entropy of what is loosely bound.", "°C": [200, 300, 400], "forward": {"rev-vdW-DF2_zero_point_change_to_the_top_eV": -0.14, "rev-vdW-DF2_prefactor_over_the_top_at_300_°C_per_s": "1.9e+13", "log10_rate_constant_per_s": {"rev-vdW-DF2": [9.2, 9.9, 10.5], "r²SCAN+rVV10": [10.5, 11.1, 11.5], "optB88-vdW": [8.2, 9.1, 9.8], "RPBE": [9.9, 10.6, 11.1], "range": [2.3, 2.0, 1.7], "range_without_RPBE": [2.3, 2.0, 1.7]}}, "backward": {"rev-vdW-DF2_zero_point_change_to_the_top_eV": 0.0, "rev-vdW-DF2_prefactor_over_the_top_at_300_°C_per_s": "5.0e+12", "log10_rate_constant_per_s": {"rev-vdW-DF2": [2.6, 4.4, 5.7], "r²SCAN+rVV10": [2.4, 4.2, 5.5], "optB88-vdW": [2.5, 4.3, 5.6], "RPBE": [2.6, 4.4, 5.7], "range": [0.2, 0.2, 0.2], "range_without_RPBE": [0.2, 0.2, 0.2]}}}, "in_rev-vdW-DF2": {"apart": {"CH3N(CH3)CH2CHN(CH2)CH3*": "C to 1 Co (×2); N to 1 Al (×2)", "CH3N(CH3)CH2CHN(CH)CH3*": "C to 1 Co (×2); N to 1 Al", "H*": "H to 2 Co"}, "along_the_path": {"before": {"eV_against_the_top_on_the_structures_mesh": -0.01, "parting_C1–H2_Å": 1.25, "bonded": "C to 1 Co (×2); H to 1 Co; N to 1 Al"}, "top": {"eV_against_the_top_on_the_structures_mesh": 0.0, "parting_C1–H2_Å": 1.41, "bonded": "C to 1 Co (×2); H to 1 Co; N to 1 Al"}, "after": {"eV_against_the_top_on_the_structures_mesh": -0.72, "parting_C1–H2_Å": 2.33, "bonded": "C to 1 Co (×2); H to 1 Al and 2 Co; N to 1 Al"}}, "at_the_top": {"bonds_to_the_slab_Å": {"C1–Co(s)": [1.88], "H2–Co(s)": [1.55], "C9–Co(s)": [2.03], "N14–Al(s)": [2.21]}, "own_bonds_Å": {"C1–N4": 1.35, "N4–C5": 1.46, "N4–C9": 1.48, "C9–C11": 1.54, "C11–N14": 1.48, "N14–C15": 1.48, "N14–C19": 1.48}, "bader_charge_e": -0.61, "bader_charges_e": {"C1": 0.23, "N4": -1.09, "C5": 0.33, "C9": 0.11, "C11": 0.3, "N14": -1.09, "C15": 0.28, "C19": 0.28}, "work_function_eV": {"clean": 5.0, "with_it": 3.14}, "d_band_centre_of_the_bonded_atoms_when_clean_eV": -0.72, "largest_move_of_a_slab_atom_Å": 0.23, "wavenumbers_cm-1": "434i 71 78 109 131 149 164 193 205 248 276 293 310 329 350 399 440 477 505 539 567 726 815 860 918 951 962 1003 1015 1038 1073 1084 1088 1107 1153 1167 1225 1253 1282 1328 1331 1375 1380 1404 1414 1419 1425 1427 1434 1438 1443 1466 1770 2811 2879 2886 2891 2917 2920 2951 2964 2977 2979 3006 3013 3028", "structure_Å": "C1 0.00 0.00 1.74; H2 1.31 -0.37 1.39; H3 0.13 0.92 2.32; N4 -0.69 -0.91 2.46; C5 -1.33 -0.53 3.71; H6 -0.99 0.46 4.03; H7 -1.10 -1.26 4.50; H8 -2.43 -0.50 3.57; C9 -0.95 -2.29 1.97; H10 -1.96 -2.52 2.35; C11 0.04 -3.19 2.73; H12 1.08 -2.93 2.46; H13 -0.05 -3.06 3.83; N14 -0.14 -4.63 2.43; C15 0.96 -5.40 3.05; H16 0.95 -5.28 4.15; H17 0.84 -6.46 2.78; H18 1.92 -5.05 2.64; C19 -1.43 -5.11 2.98; H20 -1.50 -6.20 2.84; H21 -2.27 -4.65 2.43; H22 -1.50 -4.87 4.06; Co(s) 0.68 -0.15 -0.01; Co(s) -0.92 -2.46 -0.05; Al(s) -0.11 -4.78 0.23"}}, "run_times": ["a search for a fragment's poses with the learned potential PET-MAD (86 atoms): 645 s on 16 vCPUs (Intel Xeon).", "a search for a step's saddles with the learned potential PET-MAD (86 atoms): 1,542 s on 16 vCPUs (Intel Xeon).", "rev-vdW-DF2 search for a saddle and its ends in our DFT code, with the learned potential PET-MAD choosing the steps, 2 runs (86 atoms): 407 to 653 s each on 16 vCPUs (AMD EPYC, Intel Xeon).", "rev-vdW-DF2 relaxation of a slab in our DFT code (64 atoms): 17 s on 16 vCPUs (AMD EPYC).", "rev-vdW-DF2 single point on a slab in our DFT code, with a search for lower electronic states, 3 runs (64 to 86 atoms): 11 to 306 s each on 16 vCPUs (AMD EPYC).", "r²SCAN+rVV10 single point on a slab in our DFT code, with a search for lower electronic states, 2 runs (64 to 86 atoms): 66 to 158 s each on 16 vCPUs (AMD EPYC, Intel Xeon).", "optB88-vdW single point on a slab in our DFT code, with a search for lower electronic states, 2 runs (64 to 86 atoms): 23 to 30 s each on 16 vCPUs (AMD EPYC).", "RPBE single point on a slab in our DFT code, with a search for lower electronic states, 2 runs (64 to 86 atoms): 18 to 43 s each on 16 vCPUs (AMD EPYC, Intel Xeon).", "searches for saddles and their ends with a learned potential, and not DFT (86 atoms): 24 s on one shared H100.", "rev-vdW-DF2 force constants of an adsorbate by finite differences in our DFT code, 4 runs (86 atoms): 356 to 707 s each on 16 vCPUs (AMD EPYC, Intel Xeon)."]}